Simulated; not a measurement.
{"film": "amorphous In–Ga oxide (In:Ga = 1:2)", "defect": "one added H", "series": "Added H atoms in amorphous In–Ga oxide (In:Ga = 1:2), from site to site", "method": "Plane-wave PAW DFT in our DFT code, at the one k-point (¼, ¼, ¼) and at the film's own fixed lattice. r²SCAN found the structures, with the middle of a smooth cutoff at 330 eV in the searches and then at 540 eV. HSE06, DD-PBE0 and HISS are single points at those structures, at 510 eV. DD-PBE0 has 1/ε∞ = 0.284 of exact exchange, by the film's calculated ε∞, and HISS is a double range-separated hybrid. An even number of electrons was relaxed without spin, and then tested for a lower magnetic state in r²SCAN, but in the hybrids only at saddles with a narrow gap. \"HSE06, relaxed\" is no single point, but has each structure converged again in HSE06. At each charge DFT relaxed starting structures about the site, and for a full shell that stayed there a learned potential proposed more. The lowest form at the site was taken, which needn't be the lowest in the cell. Where hops were searched, it then settled, step by step, into any lower minimum that it reaches with its electrons kept, either over less than 0.2 eV or, if that minimum is no hop away, by a way no higher than its lowest hop. Values are for the settled form unless they say otherwise. H was searched throughout one sphere, of radius 3.5 Å about an O, so its forms lie at different places. At +1 it's a hydroxyl. At −1 it was searched as H⁻ on metal, and separately as a hydroxyl beside two electrons that metals trap within 4.2 Å of the H, and a level takes the lower of those in each method unless it says otherwise. That second search mostly began by drawing two metals together as the O between them made way. It had no learned potential, hops or settling, so how fast its form arises is unknown, and charge 0 wasn't started from it. A formation energy has the Fermi level at the conduction edge, counts O from ½O₂ and H from ½H₂ at rest, and has Kumagai and Oba's correction for a charge's images. A level (q/q′) is the Fermi level at which those charges tie. Levels are counted from the same method's conduction edge in the perfect cell, with its atoms at rest, so a negative one is in the gap and a positive one in the band. That edge is at Γ, from a 2×2×2 mesh. Electrons that spread over more than a quarter of the atoms are the band's, and give no value. Atoms' shares and charges, lengths and harmonic wavenumbers are r²SCAN's. A free energy adds the ideal gas and three modes for each atom that comes or goes, and no other change in the film's vibrations or edges. To see whether the glass itself had relaxed, each full shell's form was undone, with any missing O put back in the best of up to 25 holes. A form one hop away wasn't, and may include such a gain. It's the end of one of the lowest few hops, and others may end lower. In, Ga and Zn count as bonded to O within 2.65, 2.35 and 2.5 Å, and to H within 2.45, 2.2 and 2.25. A bond to O is broken or made if it passes that by 0.15 Å on both sides. Coordinates are in Å from the O, the vacant site, the H or the middle of two H.", "film's_making": "The film is modelled by 8 cubic, periodic and stoichiometric cells of 180 atoms, with no surface and no hydrogen of their own. A learned potential cooled each from a melt, at 10 K/ps from 1,900 to 700 K, at no pressure. r²SCAN relaxed the cells to zero pressure, though a cube keeps a shear stress of about 1 GPa, and aged them: it put a vacancy (neutral, and +2) or a proton at each O, or a hydride beside each metal atom, relaxed, undid that and relaxed again, and kept any form that was over 0.04 eV lower with no O–O or metal–metal bond. A wider search can still find lower ones. A sputtered or ALD film isn't made so, and its structure may differ.", "known_errors": "At 34 sites r²SCAN's search was repeated with twice the effort and another seed. Of their 60 forms, 49 kept their energy within 0.05 eV. Seven came out lower, by up to 0.4 eV (about 30% of r²SCAN's gap), and four higher, by up to 0.75. Forms in five compositions were relaxed again in cells eight times as large, in r²SCAN at the lower cutoff and with no new search. Some bare vacancies then gave their electrons to the band, and fell by 0.4 to 1.5 eV (30% of r²SCAN's gap or more), so the small cell can hold forms that a film wouldn't. They were all three neutral ones whose filled level lay within 0.3 eV of the conduction edge, three of 13 from there to 0.7, and seven of nine at +1 within 0.6, but none of 13 deeper forms. With electrons kept at the defect, 39 levels moved by 0.05 eV (root mean square; 4% of that gap), and 81 formation energies by 0.06, but 20 others, in which more than five atoms move over 0.5 Å, by 0.18 (15%). At the same structures, 16 r²SCAN levels differed in VASP by 0.04 eV, and 40 formation energies by 0.07 (root mean squares; 3 and 5% of the gap). From each method's conduction edge, 29 levels lay on average 0.57 eV higher in r²SCAN than in the RPA with G₀W₀'s edge, and 0.40 higher in HSE06 (19 and 14% of G₀W₀'s gap). DD-PBE0's and HISS's differed from the RPA's by 2 and 5% of it (root mean squares), though their gaps are 17% wider. Those tests were made before the hydroxyl was searched at −1. With about twice the starts its energy stayed within 0.05 eV at 17 of 24 sites, fell at six, by up to 0.3 eV (about 25% of r²SCAN's gap), and rose at one, by 0.4. A site then also starts from the whole cell's other minima, which lowered about one in eight, by a median of 0.3 eV and up to 1.2. Others may be missed by as much. In cells eight times as large, 20 forms with two electrons trapped beside one H were relaxed again too. Five of the nine whose filled level lay over r²SCAN's conduction edge or within 0.3 eV of it gave them to the band, but none of 11 deeper ones. With their electrons kept, their levels moved by 0.05 eV (root mean square; 3% of r²SCAN's gap). With the hydroxyl, 13 r²SCAN levels differed in VASP by 0.02 eV (2% of the gap), and 11 lay on average 0.57 eV over the RPA's, HSE06's 0.36 over, DD-PBE0's 0.04 under and HISS's 0.06 over (19, 12, 1 and 2% of G₀W₀'s gap). The correction for images puts its whole charge at the H, which by a model of two point charges lowers its level by about 0.02 eV.", "lab_check": "We found no measured thermodynamic level or formation energy of this defect in an amorphous film, so those and their trends with composition are unchecked. r²SCAN and HSE06 make H a shallow donor in crystalline ZnO, In₂O₃ and β-Ga₂O₃, as H or muonium is observed to be, while DD-PBE0 and HISS put its (+1/−1) level 0.3 eV under β-Ga₂O₃'s conduction edge. In dense amorphous InGaZnO₄ each method makes the lowest H⁺ stabler than the lowest H⁻ up to the conduction edge, in all eight cells, and in HSE06 no neutral atom was stable at any of 58 sites, as measured carriers and muons imply. A hydroxyl beside two trapped electrons, which was searched after that check, is stabler than the cell's lowest H⁺ at the edge in one of them in DD-PBE0 and HISS, and in none in r²SCAN or HSE06. With no bar set, H⁻'s filled level there (at the 50 or so sites where it stood out from the valence band) was on average 27% shallower in HSE06 than a measured state that grows with H but may be OH's, and 3 to 6% deeper in HISS and DD-PBE0. Five of hydrogen's harmonic wavenumbers in crystalline ZnO and In₂O₃ were 5.3% from measured ones in r²SCAN (root mean square, with the stretches' anharmonicity taken out), which just misses our bar of 5%. HSE06's gap of amorphous InGaZnO₄ is 21% under measured ones, and DD-PBE0's and HISS's are 8 to 9% over.", "cell": {"atoms": "In24 Ga48 O108", "side_Å": 13.07, "film's_density_g/cm³": 5.82}, "site": "cell 6, site 92, an O that was chosen at random, apart from its cell's others", "cell's_gap_eV": {"r²SCAN": 1.98, "HSE06": 3.03, "DD-PBE0": 4.06, "HISS": 4.0, "HSE06, relaxed": 3.09}, "calculated_static_permittivity_in_the_correction": 12.8, "charges": [{"charge": "+1", "starting_structures": "63, of which 9 went to another place or bonding", "hydrogen_is": "a hydroxyl", "hydrogen": [{"nearest_O_Å": 1.008, "next_O_Å": 1.63, "between_those_O_Å": 2.63, "nearest_O's_metals": "Ga at 1.87 Å (4 O), Ga at 2.20 Å (5 O), Ga at 2.31 Å (5 O)", "Bader_charge_e": 0.62}], "from_the_chosen_site_Å": 2.31, "film's_change": {"furthest_move": "Ga by 0.90 Å", "move_over_0.5_Å": "1 Ga and 1 O", "bonds_broken": "1 Ga–O", "bonds_made": "1 In–O and 2 Ga–O"}, "atoms_within_3.5_Å_xyz": "H 0.00 0.00 0.00; O -0.21 0.34 0.93; O 0.40 -0.77 -1.38; Ga 1.48 -0.02 1.65; Ga -1.22 -1.54 -1.43; O -1.47 -2.06 0.31; O 2.62 0.26 0.23; Ga -1.77 -0.96 1.76; Ga -1.79 1.96 0.50; Ga 1.41 0.26 -2.44; O -0.32 2.84 -0.25; O -2.65 0.60 1.40; O 1.48 -1.85 1.96; O -2.20 -0.33 -2.29; O 1.84 2.02 -2.05", "H's_wavenumbers_cm⁻¹": [2891, 1296, 1014], "formation_energy_eV": {"r²SCAN": -0.33, "HSE06": -0.17, "DD-PBE0": 0.25, "HISS": 0.2, "HSE06, relaxed": -0.14}, "of_which_the_images'_correction_in_r²SCAN_eV": 0.1, "to_add_for_a_free_energy_eV": {"for its H, against 0.05 bar of H₂": {"100 °C": 0.44}}}, {"charge": "0", "searched_without": "any start from the hydroxyl beside trapped electrons, which with one electron may be a form too, and the lowest", "starting_structures": "2, of which 1 trapped their charge elsewhere in the film and 1 gave electrons to the conduction band", "no_form": "r²SCAN found none here, and the hybrids weren't tried."}, {"charge": "−1", "searched_as": "H⁻ on metal", "starting_structures": "45, of which 9 went to another place or bonding and 12 gave electrons to the conduction band", "hydrogen_is": "H on metal", "hydrogen": [{"nearest_O_Å": 2.307, "its_metals": "Ga at 1.53 Å (3 O), Ga at 1.89 Å (4 O)", "Bader_charge_e": -0.42}], "from_the_chosen_site_Å": 1.76, "film's_change": {"furthest_move": "O by 0.93 Å", "move_over_0.5_Å": "1 O", "bonds_broken": "1 Ga–O", "bonds_made": "1 In–O and 1 Ga–O"}, "atoms_within_3.5_Å_xyz": "H 0.00 0.00 0.00; Ga 1.24 0.03 -0.88; Ga -0.90 -1.52 0.68; O -0.58 -0.27 2.22; O -2.17 -0.88 -0.49; O 1.78 1.80 -0.53; O 0.30 -2.61 -0.21; O -1.12 1.99 -1.42; O -0.36 2.36 1.37; O 0.67 -0.02 -2.69; Ga 0.12 2.82 -0.32; In -1.63 0.06 -2.46; O 2.36 -0.18 1.77; O 2.59 -1.15 -1.01; Ga -1.82 1.37 2.11; Ga 1.06 -0.49 3.05", "H's_wavenumbers_cm⁻¹": [2130, 954, 633], "highest_filled_Kohn–Sham_level_with_over_8%_on_H,_where_near_or_over_the_valence_edge_eV": {"HISS": -3.67}, "formation_energy_eV": {"r²SCAN": 0.67, "HSE06": 0.5, "DD-PBE0": 0.05, "HISS": 0.07, "HSE06, relaxed": 0.47}, "of_which_the_images'_correction_in_r²SCAN_eV": 0.1, "to_add_for_a_free_energy_eV": {"for its H, against 0.05 bar of H₂": {"100 °C": 0.35, "250 °C": 0.47}}}, {"charge": "−1", "searched_as": "a hydroxyl beside two trapped electrons", "starting_structures": "102, of which 42 gave electrons to the conduction band, 15 went to another place or bonding and 3 trapped their charge elsewhere in the film", "hydrogen_is": "a hydroxyl", "hydrogen": [{"nearest_O_Å": 1.034, "next_O_Å": 1.45, "between_those_O_Å": 2.49, "nearest_O's_metals": "Ga at 2.06 Å (6 O), Ga at 2.08 Å (4 O), In at 2.23 Å (6 O)", "Bader_charge_e": 0.62}], "trapped_electrons": {"of_the_highest_filled_level": "Ga with 3 O has 25% (and gains 0.70 e), Ga with 4 O has 16% (and gains 0.44 e)", "closest_of_those_metals": "Ga–Ga at 2.46 Å, against 3.06 in the perfect film"}, "from_the_chosen_site_Å": 2.16, "film's_change": {"furthest_move": "O by 1.30 Å", "move_over_0.5_Å": "1 O", "bonds_broken": "1 Ga–O", "bonds_made": "1 In–O and 2 Ga–O"}, "atoms_within_3.5_Å_xyz": "H 0.00 0.00 0.00; O 0.16 0.79 -0.65; O -0.21 -1.11 0.92; In 1.42 -0.30 2.04; In -0.95 -0.15 -2.33; Ga 2.11 0.58 -1.28; O -1.66 1.36 1.43; Ga -0.81 2.46 0.13; In -2.31 -0.63 1.10; O -2.53 -0.17 -1.03; O 2.67 0.66 0.60; O 2.25 -1.37 -1.19; In 0.58 -2.90 0.09; O -0.23 -2.19 -2.00; O 1.07 0.30 -3.04", "H's_wavenumbers_cm⁻¹": [2374, 1316, 1212], "trapped_electrons'_Kohn–Sham_level_eV": {"r²SCAN": -0.8, "HSE06": -1.46, "DD-PBE0": -2.4, "HISS": -2.09, "HSE06, relaxed": -1.51}, "formation_energy_eV": {"r²SCAN": 0.23, "HSE06": 0.02, "DD-PBE0": -0.4, "HISS": -0.23, "HSE06, relaxed": -0.01}, "of_which_the_images'_correction_in_r²SCAN_eV": 0.1, "to_add_for_a_free_energy_eV": {"for its H, against 0.05 bar of H₂": {"100 °C": 0.42}}, "relaxed_at_+1,_in_r²SCAN_at_the_lower_cutoff": {"over_the_form_given_at_+1_eV": 0.78, "film's_furthest_atom_from_its_first_place_Å": 1.0}}], "level_(+1/−1)_from_the_conduction_edge_eV": {"r²SCAN": 0.28, "HSE06": 0.1, "DD-PBE0": -0.32, "HISS": -0.22, "HSE06, relaxed": 0.06}, "that_level_with_each_form_at_−1_eV": {"searched as H⁻ on metal": {"r²SCAN": 0.5, "HSE06": 0.34, "DD-PBE0": -0.1, "HISS": -0.06, "HSE06, relaxed": 0.3}, "searched as a hydroxyl beside two trapped electrons": {"r²SCAN": 0.28, "HSE06": 0.1, "DD-PBE0": -0.32, "HISS": -0.22, "HSE06, relaxed": 0.06}}, "stable_charge_at_the_conduction_edge,_before_any_hop": {"r²SCAN": "+1", "HSE06": "+1", "DD-PBE0": "−1", "HISS": "−1", "HSE06, relaxed": "+1"}, "those_methods_agree_on_it": false, "notes": ["At charge +1, the film doesn't go back once the defect is undone, but in r²SCAN stays 0.18 eV over where it began."], "note_on_the_runs": "A run of rough relaxations has up to four, with the time of all and the steps of the longest.", "run_times": ["rough r²SCAN relaxations of a search, in our DFT code, 62 runs (180 to 181 atoms): 104 to 3,463 s each on 4 vCPUs (AMD EPYC, Intel Xeon).", "relaxations with a learned potential, and not DFT, 2 runs (181 atoms): 6 to 9 s each on one shared H100.", "r²SCAN relaxation and single point, in our DFT code, 5 runs (180 to 181 atoms): 188 to 544 s each on 8 vCPUs (AMD EPYC, Intel Xeon).", "single points in HSE06, DD-PBE0, HISS, with the search for lower states, in our DFT code, 3 runs (181 atoms): 42 to 49 s each on one H100.", "HSE06 relaxation and single point, in our DFT code, 4 runs (180 to 181 atoms): 24 to 34 s each on one H100.", "r²SCAN force constants by finite differences, in our DFT code, 3 runs (181 atoms): 401 to 687 s each on 8 vCPUs (AMD EPYC, Intel Xeon).", "the molecule H₂ in each method, in our DFT code (2 atoms): 43 s on one H200.", "single points in HSE06, DD-PBE0, HISS, with the search for lower states, in our DFT code (180 atoms): 1,153 s on 16 vCPUs (Intel Xeon).", "single points in r²SCAN, HSE06, DD-PBE0, HISS, with the search for lower states, in our DFT code (180 atoms): 3,346 s on 32 vCPUs (AMD EPYC).", "single points in HSE06, with the search for lower states, in our DFT code (180 atoms): 42 s on one H100."]}